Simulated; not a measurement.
{"formula": "YBO3", "space_group": "R-3c", "property": "lattice thermal conductivity", "of": {"temperature_K": 300}, "method": {"name": "the phonons' Boltzmann equation with three-phonon, four-phonon and isotope scattering, and wave-like tunnelling between branches, on forces from r²SCAN", "program": "The DFT code, phono3py 4.13 and FourPhonon 1.3, with our own scripts for the force constants", "known_error": "In our test of r²SCAN near 300 K on 44 crystals that are bonded in three dimensions, it lay typically 13% above single crystals' measured values and 50% above polycrystals', and one in ten was off by a factor of 2."}, "notes": ["The crystal is taken as perfectly ordered, and any mixing of its elements on one kind of site, as in a solid solution, would usually lower the conductivity, and greatly if their masses differ widely.", "The conductivity is a mean over directions, for the perfect lattice as it is at 0 K, whether or not that survives to this temperature.", "The force constants were fitted to the forces in 96 randomly displaced supercells, with Born charges found by perturbation theory with r²SCAN.", "The strongest bonds set the cubic forces' share, which says little of a loosely held atom.", "The carriers' medians are weighted by the heat that each mode carries, and that of the free path needn't be the product of the other two. These medians follow whichever modes still carry the heat, so more scattering can raise them.", "Branches are counted from the lowest at each wavevector.", "The phonons' mesh has 1,089 wavevectors, and a listed mode's share of the heat is that of all its equivalent wavevectors together. The modes nearest Γ also stand for the longer waves that the mesh misses, so their shares, and those of the lowest frequencies, depend on the mesh.", "Tunnelling between branches is in the conductivity, and is left out of the shares of the heat and of the medians.", "Wavevectors q are in the reciprocal axes of the conventional cell.", "The remaining notes are on the crystal's structure and ground state.", "The gap in r²SCAN is typically 20 to 30% too narrow, by our tests."], "structure": {"cell": {"a": 4.975, "c": 16.631}, "sites": [["Y", "6b", 0, 0, 0], ["B", "6a", 0, 0, 0.25], ["O", "18e", 0.277, 0, 0.25]], "relaxed_in": "r²SCAN", "starting_structure": "a calculated one from the Alexandria database"}, "values": {"conductivity_W_per_m_K": 6.5, "conductivity_by_axis_W_per_m_K": {"a": 6.5, "b": 6.5, "c": 6.5}, "isotopically_pure_conductivity_W_per_m_K": 6.6, "conductivity_in_100_nm_grains_W_per_m_K": 4.8, "conductivity_by_axis_within_one_100_nm_grain_W_per_m_K": {"a": 5.0, "b": 5.0, "c": 4.4}, "frequency_below_which_heat_is_carried_in_100_nm_grains_cm-1": {"50%": 99, "90%": 212}, "percent_of_heat_by_the_lowest_three_branches_in_100_nm_grains": 61, "lattice_thermal_diffusivity_mm2_per_s": 2.9, "isochoric_heat_capacity_MJ_per_m3_K": 2.28, "heat_carriers": {"median_free_path_nm": 17, "median_speed_km_per_s": 3.3, "median_lifetime_ps": 4.8, "percent_of_heat_capacity_that_carries_half_the_heat": 1.7}, "frequency_below_which_heat_is_carried_cm-1": {"50%": 82, "90%": 192}, "percent_of_heat_by_frequency_cm-1": {"0 to 50": 23, "50 to 75": 23, "75 to 100": 15, "100 to 125": 10, "125 to 150": 8, "150 to 175": 6, "175 to 200": 6, "200 to 225": 2, "225 to 250": 2, "over 250": 5}, "percent_of_heat_by_branch": {"1": 24, "2": 23, "3": 24, "4": 6, "5": 5, "6": 3, "7 to 30": 16}, "modes_that_carry_the_most_heat": [{"branch": 3, "at": "q = (0, 0, 1/3)", "equivalent_wavevectors": 2, "frequency_cm-1": 42, "speed_km_per_s": 6.3, "lifetime_ps": 60, "percent_of_heat": 4.6}, {"branch": 3, "at": "q = (1/11, 0, 0)", "equivalent_wavevectors": 6, "frequency_cm-1": 57, "speed_km_per_s": 7.9, "lifetime_ps": 13, "percent_of_heat": 4.5}, {"branch": 2, "at": "q = (1/11, 0, 0)", "equivalent_wavevectors": 6, "frequency_cm-1": 29, "speed_km_per_s": 4.3, "lifetime_ps": 37, "percent_of_heat": 3.7}, {"branch": 1, "at": "q = (1/11, 0, 0)", "equivalent_wavevectors": 6, "frequency_cm-1": 26, "speed_km_per_s": 3.8, "lifetime_ps": 35, "percent_of_heat": 2.9}, {"branch": 1, "at": "q = (0, 1/11, 1/3)", "equivalent_wavevectors": 6, "frequency_cm-1": 35, "speed_km_per_s": 3.8, "lifetime_ps": 39, "percent_of_heat": 2.6}, {"branch": 2, "at": "q = (1/11, 0, 1/3)", "equivalent_wavevectors": 6, "frequency_cm-1": 32, "speed_km_per_s": 3.1, "lifetime_ps": 44, "percent_of_heat": 2.1}, {"branch": 3, "at": "q = (1/11, 0, 1/3)", "equivalent_wavevectors": 6, "frequency_cm-1": 74, "speed_km_per_s": 7.1, "lifetime_ps": 8.2, "percent_of_heat": 2.0}, {"branch": 3, "at": "q = (0, 1/11, 1/3)", "equivalent_wavevectors": 6, "frequency_cm-1": 65, "speed_km_per_s": 6.2, "lifetime_ps": 9.9, "percent_of_heat": 1.9}], "heat_capacity_weighted_anharmonic_linewidth_percent_of_frequency": 2.0, "cubic_forces_at_classical_thermal_displacements_percent_of_harmonic": 14, "four_phonon_percent_of_heat_carrying_phonons_scattering": 8, "tunnelling_percent_of_conductivity": 5}, "ground_state": {"method": "r²SCAN", "program": "dft", "energy_above_hull_meV_per_atom": 32, "magnetic_order": "none"}, "notes_on_the_results": {"notes": ["The conductivity would be 9% higher without four-phonon scattering, and unchanged in the relaxation-time approximation.", "Our own correction for the longest sound waves, which phono3py's mesh samples poorly, gives 11% of the conductivity.", "The grains' walls are taken to scatter every phonon. The conductivity in grains includes 0.33 W/(m K) of tunnelling, which was calculated again with the walls' scattering added to the modes' widths. The values by axis within one grain include tunnelling.", "Tunnelling isn't calculated again for the mean values without four-phonon scattering and with one isotope of each element, but is held at 0.34 W/(m K).", "By the fitted force constants, the lowest optical mode at Γ is 109 cm⁻¹, with 56% of its kinetic energy on O and 42% on Y; and the lowest mode of the waves that double the cell, at q = (0, 1/2, 1), is 34 cm⁻¹, moving the atoms mostly perpendicular to c, with 77% of its kinetic energy on Y and 22% on O. Under 40 cm⁻¹ the fit can be off by tens of cm⁻¹, and can hide a weak instability. A mode can be low because its atoms are heavy, so these shares needn't show which atom is held most loosely.", "A separate calculation of its harmonic spectrum, by frozen waves, found no imaginary mode at its own wavevectors.", "The remaining notes are on the crystal's structure and ground state.", "The crystal lies 32 meV per atom above another structure of this formula, one from the Materials Project in space group Cmcm."]}, "run_times": {"this_property": ["Drawing of randomly displaced supercells: 1 s on 4 vCPUs (Intel Xeon).", "r²SCAN single point, 98 runs: from 7 s (30 atoms, 2×2×2 k-mesh) to 32 s (50 atoms, 2×2×2 k-mesh) on 4 vCPUs (Intel Xeon), summing to 25 min.", "r²SCAN single point, 2 runs (50 atoms, 12 k-points): 5 to 13 s each on 16 vCPUs.", "r²SCAN DFPT permittivity and Born charges with their ground state (10 atoms, 108 k-points, further k-points of its own for the field's response): 8 s on 16 vCPUs (Intel Xeon).", "phono3py and FourPhonon, phonon Boltzmann transport with three-phonon scattering and randomly sampled four-phonon processes, after a fit of force constants to given forces (10 atoms, 1,089 three-phonon q-points): 3.6 min on 16 vCPUs (Intel Xeon).", "Together these used 2.7 vCPU-hours."]}}